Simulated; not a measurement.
{"formula": "KCo(HCO2)3", "space_group": "P6_322", "property": "piezoelectric response", "method": {"name": "r²SCAN+U (U = 2.3 eV on Co), from the Berry phases and stresses of strained cells, the Born charges and the vibrations at Γ, at 0 K, with those charges from Berry phases, and with the electronic permittivity in HSE06, in its magnetic order", "program": "dft", "known_error": "In our tests of r²SCAN on three crystals like wurtzite, d₃₃ was 2 to 20% from the measured one, and a soft crystal's coefficients, or those whose electrons' and atoms' parts largely cancel, can be much further off; none of those tests was on a magnet."}, "notes": ["Perturbation theory here doesn't take r²SCAN with spin, so the electronic permittivity, on which k² and g rest in part, is HSE06's. In our tests HSE06's electronic permittivity was 5% below the measured one in MnO, and 7 to 25% below PBEsol+U's in four oxides. The H nuclei's zero-point motion is left out, and can change the response greatly where a hydrogen bond is short or a group of atoms turns easily.", "The coefficients are the independent ones of one domain, in Voigt's notation, with x along a and y in the plane of a and b. e is for a held strain, and d for a free crystal. Both change sign in the inverted crystal.", "The remaining notes are on the crystal's structure and ground state.", "In our tests on oxides, the gap in r²SCAN with a U missed measured ones by 0.5 eV on average, and was about as often too wide as too narrow.", "r²SCAN+U can choose the wrong magnetic order, or give one to a crystal that really has none."], "caution": "Some of these results are doubtful; see the notes after them.", "values": {"largest_longitudinal_e_C_per_m2": null, "largest_longitudinal_d_pC_per_N": null, "largest_shear_d_pC_per_N": null, "size_of_hydrostatic_d_pC_per_N": null, "largest_longitudinal_g_mV_m_per_N": null, "largest_thickness_coupling_k2_percent": null, "largest_shear_thickness_coupling_k2_percent": null, "largest_clamped_film_e31f_C_per_m2": null, "largest_harvesting_figure_GPa": null, "e_C_per_m2": null, "d_pC_per_N": null}, "structure": {"cell": {"a": 7.049, "c": 8.442}, "sites": [["K", "2b", 0, 0, 0.25], ["Co", "2c", "1/3", "2/3", 0.25], ["H", "6g", 0.5946, 0, 0], ["C", "6g", 0.4389, 0, 0], ["O", "12i", 0.0993, 0.4049, 0.1105]], "relaxed_in": "r²SCAN+U (U = 2.3 eV on Co)", "starting_structure": "a measured one from the Crystallography Open Database"}, "ground_state": {"method": "r²SCAN+U", "program": "dft", "energy_above_hull_meV_per_atom": 120, "magnetic_order": "antiferromagnetic"}, "notes_on_the_results": {"notes": ["The numbers that follow are only as calculated, and are too unsure to count as results. A small error in the forces would change the coefficients e by more than a quarter, mostly through the vibration at 58 cm⁻¹. That vibration's kinetic energy is 46% C, 26% O and 23% H.", "Piezoelectric stress coefficient, with x along a and y in the plane of a and b: e₁₄ = 0.25 C/m². Strain coefficient, for a free crystal, as calculated but too unsure to count: d₁₄ = 17.1 pC/N.", "Elastic constants, with the atoms free and no field: C₁₁ = 36.5, C₁₂ = 31.5, C₁₃ = 39.8, C₃₃ = 91.5 and C₄₄ = 14.7 GPa.", "Its symmetry allows a shear response alone, and no longitudinal one. Of e₁₄, +0.13 comes from the electrons with the atoms held, and +0.12 from the atoms' shifts, to which the vibration at 58 cm⁻¹ (46% C, 26% O and 23% H, by kinetic energy) gives +0.22.", "A plate's most nearly longitudinal thickness vibration has a coupling k² of under 0.1%, however the plate is cut. A shear thickness vibration's k² is too unsure to count as a result, since a small error in the forces would change it by more than a quarter.", "A clamped film's transverse coefficient e₃₁,f is too unsure to count as a result, since a small error in the forces would change it by more than a quarter.", "The strain coefficients d are too unsure to count one by one, since together they would change by more than a quarter with C₁₁, C₂₂, … C₆₆ each 1 GPa stiffer and the vibrations stiffer by their likely error. Most of that change comes from the vibrations, the lowest of which is at 58 cm⁻¹. So stiffened, the largest shear coefficient would be 3.6 pC/N. The crystal isn't polar, so an equal pressure on all sides gives no polarisation.", "Those oversensitive figures came out as follows: the shear k² 4.1%, e₃₁,f 0.25 C/m², e₃₁,f²/ε 1.5 GPa and the largest shear coefficient 17.1 pC/N.", "The lowest vibration at Γ, at 58 cm⁻¹, is too near zero to tell whether the crystal would distort.", "A comparison in PBEsol, with a U of 3.32 eV on Co, on the crystal relaxed again, gave no result. A small error in the forces would change the coefficients e by more than a quarter, through several vibrations together. That relaxation, and any run in PBEsol with phonons or Berry phases, count in this record's times, but not in its values.", "The remaining notes are on the crystal's structure and ground state.", "The lowest calculated mixture of competing phases rests on the fitted energy of Co, with which that metal's compounds are usually off by 0.1 eV for each of its atoms, and seldom by over 0.3. Alloys and other metal-rich compounds of Co are left out in r²SCAN+U, and one of them might lower the mixture."]}, "run_times": {"this_property": ["r²SCAN+U finite-difference Γ-point phonons with their ground state (28 atoms, 48 k-points, spin-polarised): 16 min on 16 vCPUs (Intel Xeon).", "r²SCAN+U single point with Berry-phase polarisation, 4 runs (28 atoms, 48 k-points, spin-polarised): 31 to 44 s each on 4 vCPUs (Intel Xeon), summing to 2.7 min.", "r²SCAN+U single point with Berry-phase polarisation, 16 runs (28 atoms, 48 k-points, spin-polarised): 25 to 72 s each on 16 vCPUs (Intel Xeon), summing to 12 min.", "HSE06 single point (28 atoms, 2×2×2 k-mesh, spin-polarised): 42 s on 16 vCPUs (Intel Xeon).", "HSE06 DFPT permittivity and Born charges with their ground state (28 atoms, 2×2×2 k-mesh, further k-points of its own for the field's response, spin-polarised): 2.5 min on 32 vCPUs (Intel Xeon).", "PBEsol+U single point, 2 runs (28 atoms, 48 k-points, spin-polarised): 19 to 22 s each on 4 vCPUs (AMD EPYC).", "PBEsol+U single point (28 atoms, 135 k-points, spin-polarised): 19 s on 16 vCPUs (AMD EPYC).", "PBEsol+U search for the lowest filling of the orbitals (28 atoms, 2×2×2 k-mesh, spin-polarised, light settings): 30 s on 4 vCPUs (AMD EPYC).", "PBEsol+U relaxation (28 atoms, 48 k-points, spin-polarised, 6 steps): 17 s on 16 vCPUs (AMD EPYC).", "PBEsol+U single point with band energies, 3 runs (28 atoms, 135 k-points, spin-polarised): from 17 s (bands at 6 k-points) to 33 s (bands at 40 k-points) on 16 vCPUs (AMD EPYC), summing to 79 s.", "PBEsol+U DFPT Γ-point phonons, permittivity and Born charges with their ground state (28 atoms, 48 k-points, spin-polarised): 45 min on 16 vCPUs (Intel Xeon).", "PBEsol+U single point with Berry-phase polarisation, 3 runs (28 atoms, 48 k-points, spin-polarised): 27 to 28 s each on 4 vCPUs (Intel Xeon), summing to 82 s.", "PBEsol+U single point with Berry-phase polarisation, 2 runs (28 atoms, 48 k-points, spin-polarised): 22 to 29 s each on 16 vCPUs (Intel Xeon).", "Together these used 22 vCPU-hours."]}}